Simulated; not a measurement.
{"formula": "P2TeO7", "space_group": "P-1", "property": "large polarons", "method": {"name": "r²SCAN, by Fröhlich's model and Feynman's solution of it, from the band masses, the Born charges and the vibrations at Γ", "program": "dft", "known_error": "In our tests on six simple semiconductors and halides, the electrons' coupling lay within 20% of the value that follows from measurements in five (listed by Devreese, arXiv:cond-mat/0004497) and was half of it in CuCl (whose measured phonon we took from memory), and holes, edges of d or f bands and compounds of Pb, Bi or Po weren't tested."}, "notes": ["Spin–orbit coupling is left out. Where an edge is made of the levels of Te, other than s levels, it can change that carrier's mass severalfold, and the other values change with the mass.", "Masses are in electron masses, at the polar phonons' energy from each band edge, and α is the Fröhlich coupling. The model leaves out short-range forces, which can trap a carrier whatever its α.", "Here k is in the reciprocal vectors of the cell that is given.", "The remaining notes are on the crystal's structure and ground state.", "The gap in r²SCAN is typically 20 to 30% too narrow, by our tests.", "With spin–orbit coupling a gap in r²SCAN is usually too narrow, so it needn't be nearer the real one than the gap without."], "caution": "The crystal's structure or ground state is in some doubt; see the notes after the results.", "structure": {"cell": {"a": 4.981, "b": 6.706, "c": 8.3, "alpha": 79.11, "beta": 90.04, "gamma": 94.66}, "sites": [["P", "2i", 0.2577, 0.1721, 0.1196], ["P", "2i", 0.1944, 0.4915, 0.2999], ["Te", "2i", 0.2673, 0.1612, 0.7282], ["O", "2i", 0.0906, 0.3243, 0.4332], ["O", "2i", 0.04, 0.8917, 0.8764], ["O", "2i", -0.0105, 0.6368, 0.2163], ["O", "2i", 0.2996, 0.3997, 0.147], ["O", "2i", 0.3922, 0.1876, 0.9486], ["O", "2i", 0.412, 1.038, 0.2496], ["O", "2i", 0.4466, 0.6158, 0.3477]], "relaxed_in": "r²SCAN", "starting_structure": "a guess, made by putting other elements into another crystal's structure, and relaxing or resizing it with learned potentials"}, "values": {"electron_frohlich_coupling": 3.92, "electron_polaron_binding_meV": 280, "electron_polaron_mass_m_e": 3.6, "hole_frohlich_coupling": 6.44, "hole_polaron_binding_meV": null, "hole_polaron_mass_m_e": null, "mean_longitudinal_polar_phonon_meV": 67}, "ground_state": {"method": "r²SCAN", "program": "dft", "energy_above_hull_meV_per_atom": 0, "magnetic_order": "none"}, "notes_on_the_results": {"notes": ["ε∞ is 3.12 and ε₀ is 10.9, and 1/ε∞ − 1/ε₀, as a mean over directions, is 0.225. The longitudinal polar modes that screen most lie between 29 and 148 meV. One mean stands for them only roughly.", "Electrons, at the zone-boundary point k = (0, 0.5, 0.5): the conductivity mass is 1.2, and α uses ⟨√m⟩² = 1.3. Summed over the polar modes, α is 3.92, and with a mean phonon of 68 meV the length √(ħ/2mω) is 6.5 Å. The polaron is bound by 280 meV, and its mass is 3.6. With the band's anisotropy, the coupling adds to the polaron's mass, to first order, as α = 4.61 would in a round band. By direction and band, the masses run from about 0.66 to 4.7 or more, so one mass stands for them only roughly. Another valley at a point near k = (0.5, 0, 0.5), 0.05 eV further from the gap, is left out.", "Holes, at the zone-boundary point k = (0, 0, 0.5): the conductivity mass is 3.7, and α uses ⟨√m⟩² = 3.7. Summed over the polar modes, α is 6.44, and with a mean phonon of 69 meV the length √(ħ/2mω) is 3.9 Å. The polaron is bound by 501 meV, and its mass is 53. With the band's anisotropy, the coupling adds to the polaron's mass, to first order, as α = 8.36 would in a round band. By direction and band, the masses run from about 1.4 to 10 or more, so one mass stands for them only roughly. The polaron's binding and mass count as no value, since so strongly coupled a carrier may well trap itself and hop, which a large polaron's model doesn't describe. Many carriers would lie further from the edge than the band was followed, so the conductivity mass and the polaron's mass are rough.", "Each band within 0.12 eV of an edge is calculated out to 0.4 Å⁻¹ from it, and interpolated smoothly between the calculated directions. The conductivity mass is from the carriers' mean squared speed in those bands, by Boltzmann's weights. Their kT is set to two fifths of the phonons' energy, so that a parabolic band's current would be carried at that energy.", "For the coupling and the range of masses, a band is taken as a parabola in each direction, which understates α and the polaron's mass where it flattens further out. Where it doesn't reach the phonons' energy, the parabola is fitted where it comes nearest to that, and is rough. In the coupling, a split-off band counts by its Boltzmann factor at 300 K, or is left out if it's over 0.04 eV away and flat in some direction. A polaron's mass is the conductivity mass times the factor that Feynman's whole solution gives for the ellipsoid that best fits its band.", "The remaining notes are on the crystal's structure and ground state.", "The crystal's relaxation moved far from the starting structure."]}, "run_times": {"this_property": ["r²SCAN DFPT Γ-point phonons, permittivity and Born charges with their ground state (20 atoms, 36 k-points, further k-points of its own for the field's response): 26 s on 16 vCPUs (AMD EPYC).", "r²SCAN single point with band energies, 5 runs (20 atoms, 36 k-points): from 4 s (bands at 22 k-points) to 14 s (bands at 189 k-points) on 16 vCPUs (AMD EPYC), summing to 43 s.", "Together these used 18 vCPU-minutes."]}}